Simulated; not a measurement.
{"film": "amorphous In–Ga–Zn oxide (In:Ga:Zn = 5:1:6)", "defect": "one added H", "method": "Plane-wave PAW DFT in VASP 6.6.1, with the potentials In_d, Ga_d_GW, Zn, O and H, at 450 eV, in a periodic amorphous cell of about 72 metal atoms, made self-consistent at the one k-point (¼, ¼, ¼). Each run begins with a rough one in PBEsol, which in a charged cell gives a BRMIX warning, as it starts from neutral atoms. Every run is a single point at a structure that r²SCAN relaxed in our DFT code, in a cell that a learned potential had quenched. A defect's structure is a minimum from a search about one site. It needn't be the lowest there, nor its charge the stable one. The cell has one defect for about 100 O, and a uniform background cancels any charge. Its O are matched to the perfect film's by the least movement, which also names any vacant site, and a distance from the defect is from the nearest of that site and its H. r²SCAN and LAK are meta-GGAs, and HSE06 is a screened hybrid. A shift is a core electron's binding energy, as XPS sees it, less its element's mean in the perfect cell. An initial-state shift has no hole, and is that of the depth of r²SCAN's 1s level, for the metals too. A shift with the hole comes from the cost in total energy of taking an electron from one atom's O 1s, In 3d, Ga 2p or Zn 2p shell and out of the cell, while the valence electrons relax, without spin, and the atoms and the other core electrons are held. That cost less the 1s level's depth is set against its mean over eight O, or two atoms of that metal, drawn at random from the perfect cell, and the difference is added to the initial-state shift. A defect's cell is aligned with the perfect one on the levels of the half of the atoms that lie furthest from the defect. The atoms described are any hydroxyl's O, the nearest metal to any H on metal and, where electrons are trapped, the nearby metal or pair of metals whose spheres gain most s electrons in r²SCAN. Beside an H, those must also match the metals that hold the electrons in our DFT code. If that leaves no O or no metal, the most changed one is added, which is that within 4 Å whose 1s level the defect moves most, up or down. In, Ga and Zn count as bonded to O within 2.65, 2.35 and 2.5 Å, and to H within 2.45, 2.2 and 2.25, and H to O within 1.3.", "film's_making": "The film is modelled by 7 cubic, periodic and stoichiometric cells of 162 atoms, with no surface and no hydrogen of their own. A learned potential cooled each from a melt, at 10 K/ps from 1,900 to 700 K, at no pressure. 1 more of this film's cells was dropped for beginning to crystallise. r²SCAN relaxed the cells to zero pressure, though a cube keeps a shear stress of about 1 GPa, and aged them: it put a vacancy (neutral, and +2) or a proton at each O, or a hydride beside each metal atom, relaxed, undid that and relaxed again, and kept any form that was over 0.04 eV lower with no O–O or metal–metal bond. A wider search can still find lower ones. A sputtered or ALD film isn't made so, and its structure may differ.", "known_errors": "An initial-state shift can have the wrong sign beside a defect: in our first 450 or so defects, r²SCAN's hole added 0.4 to 1.0 eV at a hydroxyl, and took 0.3 to 1.0 eV from a metal with trapped electrons, 0.2 ± 0.1 from a hydride's metal and 0.1 ± 0.2 from an O beside a vacancy. Beside a charged defect that was alone, with no free carriers, the shifts would be roughly 0.2 eV higher for each positive charge and lower for each negative one, which can be 100% of them, and that isn't added. The few drawn atoms leave the zero of the shifts with a hole unsure by about 0.04 eV, or 8% of a shift of 0.5 eV. In five defects' cells, a cutoff of 600 eV or four k-points moved r²SCAN's shifts by at most 0.01 eV, or 2% of their mean size. Between gases, such shifts were within about 5% of those of PySCF with all electrons, though each metal had only two or three gases. No larger cell was tried, and no second code has repeated a film.", "lab_check": "Against hydroxyls' measured O 1s shifts in eight crystalline hydroxides and oxyhydroxides, r²SCAN's were 14% (0.16 eV) off on average, mostly too small, which passes our bar of 25%. LAK's and HSE06's were 12% off. In amorphous InGaZnO₄, ZnGa₂O₄ and ZnAl₂O₄, seven separations of O 1s from a metal's line, less the same in that metal's own oxide, were 92% (0.23 eV) off in r²SCAN, which misses that bar, though the sources themselves scatter by 0.1 to 0.3 eV. The shifts of metal–metal bonds in GaSe and InSe had the right sign and were 33% too small, but are too few for a test. No shift at a vacancy or a hydride was checked.", "series": "XPS shifts: added H atoms in amorphous In–Ga–Zn oxide (In:Ga:Zn = 5:1:6)", "cell": {"name": "cell 6, site 133", "atoms_with_no_defect": "In30 Ga6 Zn36 O90", "side_Å": 12.75, "film's_density_g/cm³": 6.14}, "charge": "+1", "hydrogen_is": "a hydroxyl", "atoms_within_4_Å_of_the_defect_or_described_below,_by_their_numbers_in_this_cell,_xyz_in_Å": "H 162: 0.00 0.00 0.00; O 133: 0.48 0.62 -0.57; O 161: -0.01 0.42 2.27; O 81: -0.94 -1.84 -1.16; In 9: -0.15 -0.20 -2.54; In 19: 0.15 2.32 1.30; In 20: 2.59 0.67 -0.01; Zn 71: 1.31 -1.12 2.35; Ga 32: -1.04 -2.72 0.41; O 113: -2.15 0.60 -1.92; O 73: -2.62 -0.50 1.47; O 155: -1.82 2.49 0.57; In 23: -3.02 0.87 -0.02; O 159: 0.31 -2.74 1.69; O 83: 2.18 2.09 1.45; Ga 31: -1.67 -0.04 2.95; O 108: 2.98 -0.94 1.31; O 142: 3.02 0.38 -1.99; O 119: 2.07 -3.01 -0.64; Zn 49: 0.69 -3.06 -2.01; O 127: 1.42 -1.62 -3.07; In 1: -2.93 -1.58 -2.14", "about_this_form": ["The film doesn't go back once this defect is undone, so its changes include a lasting rearrangement."], "atoms": [{"line": "O 1s of atom 133", "is": "a hydroxyl's O", "neighbours_(and_how_many_O_each_metal_has)": "In at 2.18 Å (5 O), In at 2.22 Å (6 O), In at 2.55 Å (6 O); H at 0.971 Å", "from_the_defect_Å": 0.97, "in_the_perfect_film": "In at 2.09 Å (6 O), In at 2.10 Å (6 O), In at 2.23 Å (6 O)", "moved_from_there_Å": 0.15, "initial-state_shift_in_r²SCAN_eV": 1.11, "of_which_the_change_from_the_perfect_film_eV": 1.71, "shift_with_the_hole_eV": {"r²SCAN": 1.78, "LAK": 1.99, "HSE06": 1.81}}, {"line": "In 3d of atom 20", "is": "the most changed metal within 4 Å", "neighbours": "O at 2.05, 2.08, 2.12, 2.18 and 2.21 Å; nearest metal In at 3.03 Å", "from_the_defect_Å": 2.67, "in_the_perfect_film": "O at 2.07, 2.09, 2.11, 2.15, 2.26 and 2.58 Å; nearest metal In at 3.03 Å", "moved_from_there_Å": 0.07, "initial-state_shift_in_r²SCAN_eV": -0.14, "of_which_the_change_from_the_perfect_film_eV": 0.42, "shift_with_the_hole_eV": {"r²SCAN": -0.06, "LAK": -0.06, "HSE06": -0.07}}], "other_atoms_within_4_Å": {"columns": "the atom (and its neighbours), its distance from the defect in Å, its initial-state shift in r²SCAN, and the change in that from the perfect film, in eV", "rows": ["O 161 (InGaZn) 2.31 -0.20 0.10", "O 81 (In2GaZn) 2.37 0.47 0.08", "In 9 (6 O) 2.55 0.43 0.41", "In 19 (6 O) 2.66 -0.03 0.35", "Zn 71 (4 O) 2.91 -0.01 0.17", "Ga 32 (4 O) 2.94 0.41 0.15", "O 113 (In4) 2.95 0.13 0.07", "O 73 (In2Ga, was In2Ga2) 3.04 0.06 -0.87", "O 155 (In2Zn2) 3.13 0.09 0.10", "In 23 (5 O) 3.15 -0.07 -0.18", "O 159 (In2GaZn, was InGaZn) 3.23 0.58 0.38", "O 83 (In3) 3.35 -0.29 0.38", "Ga 31 (4 O) 3.39 -0.20 -0.24", "O 108 (InZn3) 3.39 0.34 0.15", "O 142 (In4, was In3) 3.64 -0.35 0.29", "O 119 (In2Zn2) 3.71 -0.10 0.17", "Zn 49 (4 O, was 5 O) 3.73 0.38 0.40", "O 127 (In3Zn) 3.75 -0.18 0.14", "In 1 (6 O) 3.96 0.06 0.01"]}, "initial-state_shifts_in_r²SCAN_of_the_cell's_89_O_other_than_a_hydroxyl's": {"mean_change_from_the_perfect_film_of_the_11_within_4_Å_eV": 0.09, "greatest_eV": {"here": 0.85, "at_the_same_sites_in_the_perfect_film": 0.93}, "number_over_+0.8_eV": {"here": 1, "at_the_same_sites_in_the_perfect_film": 1}}, "rough_addition_to_the_shifts_beside_the_defect_if_it_were_alone,_with_no_background_or_free_carriers,_as_a_point_charge_in_the_film's_calculated_static_permittivity_eV": 0.19, "mean_seconds_for_one_hole_on_16_vCPUs,_with_the_last_two_starting_from_r²SCAN's_orbitals": {"the start in PBEsol": 314, "r²SCAN": 485, "LAK": 549, "HSE06": 3154}, "run_times": ["r²SCAN ground state, with core levels and field gradients, in VASP, 2 runs (162 to 163 atoms): 634 to 676 s each on 16 vCPUs (AMD EPYC, Intel Xeon).", "single points with a core hole in r²SCAN, then LAK, then HSE06, in VASP, 2 runs (163 atoms): 4,258 to 4,750 s each on 16 vCPUs (AMD EPYC).", "LAK ground state, with core levels and field gradients, in VASP (163 atoms): 741 s on 16 vCPUs (AMD EPYC).", "HSE06 ground state, with core levels and field gradients, in VASP (163 atoms): 2,310 s on 16 vCPUs (AMD EPYC)."]}